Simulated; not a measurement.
{"formula": "CsThS2F", "space_group": "P2_1/m", "property": "band gap", "method": {"name": "HSE06, without phonons or spin–orbit coupling, but for the values that name the coupling", "program": "dft", "known_error": "In our tests on 150 semiconductors to which it gave 1 to 4 eV, HSE06 missed the measured gap by 0.3 eV on average, and was up to about 1 eV too narrow in ionic ones."}, "notes": ["The change that spin–orbit coupling makes to the gap is from HSE06 made self-consistent with it.", "Coordinates of k are in the reciprocal axes of the conventional cell."], "structure": {"cell": {"a": 8.255, "b": 4.214, "c": 9.334, "beta": 107.63}, "sites": [["Cs", "2e", 0.2134, 0.25, 0.3045], ["Th", "2e", 0.3184, 0.25, 0.8218], ["S", "2e", 0.6739, 0.25, 0.9691], ["S", "2e", 0.6729, 0.25, 0.3649], ["F", "2e", 0.0432, 0.25, 0.7702]], "relaxed_in": "r²SCAN+rVV10", "starting_structure": "a calculated one from the Alexandria database"}, "values": {"band_gap_eV": 3.9, "gap_type": "direct", "valence_top_at": "Γ", "conduction_bottom_at": "Γ", "least_direct_gap_eV": 3.9, "band_gap_with_spin_orbit_eV": 3.88, "least_direct_gap_with_spin_orbit_eV": 3.88}, "ground_state": {"method": "r²SCAN+rVV10", "program": "dft", "energy_above_hull_meV_per_atom": 37, "band_gap_eV": 3.35, "band_gap_with_spin_orbit_eV": 3.34, "magnetic_order": "none"}, "notes_on_the_results": {"notes": ["The conduction bands are as low at the zone-boundary point k = (0.5, 0, 0), to within 0.01 eV."]}, "run_times": {"this_property": ["HSE06 single point with band energies, 2 runs (10 atoms): 8 s (12 k-points, bands at 1 k-point) and 15 s (30 k-points, bands at 9 k-points) on 16 vCPUs (AMD EPYC).", "HSE06+SOC single point with band energies (10 atoms, 12 k-points, bands at 1 k-point): 33 s on 16 vCPUs (AMD EPYC).", "Together these used 15 vCPU-minutes."]}}